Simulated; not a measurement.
{"formula": "Rb2CuPdF6", "space_group": "I4/mmm", "property": "relaxed structure and formation energy", "method": {"name": "r²SCAN", "program": "dft", "known_error": "On oxides and halides in our tests, it missed measured formation enthalpies by 0.07 eV per atom and volumes by 1% on average. Its competing phases and elements may have used any of our builds. Put on one zero, their energies agreed within 0.13 meV per atom in nine of ten, but about one magnetic run in fifty ended in another state."}, "notes": ["A learned potential took the relaxation's first steps, and DFT finished it. No distortion of lower symmetry was looked for, except any that an order of spins or orbitals brings, so the crystal may be unstable against one.", "The hull is built from a list of measured and predicted phases of these elements, in the same method. Most of those were relaxed by a learned potential and then loosely by DFT, which in a few left the potential's cell as it was.", "In our tests the cohesive energies of 22 transition metals missed by 0.4 eV per atom on average, and a compound carries its elements' errors in proportion.", "A label such as F1 counts that element's sites, in the structure's order.", "The formation energy is relative to bcc Rb, fcc Cu, fcc Pd (ferromagnetic in r²SCAN, unlike the real metal; the moments lower that metal by about 10 meV per Pd atom) and F₂ molecules.", "Its gap is called direct or indirect in the zone of the magnetic cell, which is twice as large as the crystal's primitive cell and folds its bands.", "r²SCAN can choose the wrong magnetic order, or give one to a crystal that really has none."], "caution": "Some of these results are doubtful; see the notes after them.", "structure": {"cell": {"a": 5.813, "c": 8.774}, "sites": [["Rb", "4d", 0, 0.5, 0.25], ["Cu", "2a", 0, 0, 0], ["Pd", "2b", 0, 0, 0.5], ["F", "4e", 0, 0, 0.2567], ["F", "8h", 0.2345, 0.2345, 0]], "relaxed_in": "r²SCAN", "before_relaxation": {"source": "a calculated one from the Materials Project", "space_group": "Fm-3m", "cell": {"a": 8.496}, "sites": [["Rb", "8c", 0.25, 0.25, 0.25], ["Cu", "4a", 0, 0, 0], ["Pd", "4b", 0.5, 0.5, 0.5], ["F", "24e", 0.2439, 0, 0]]}}, "values": {"formation_energy_eV_per_atom": -2.252, "energy_above_hull_meV_per_atom": 9, "cohesive_energy_eV_per_atom": 3.73, "band_gap_eV": 1.04, "gap_is_direct": false, "least_direct_gap_eV": 1.1, "density_g_per_cm3": 5.09, "volume_Å3_per_atom": 14.83, "magnetic_order": "antiferromagnetic", "kind_of_order_is_decided_in_this_method": true, "net_moment_μB_per_formula_unit": 0.0, "dimensions_of_bonding": 3, "is_polar": false, "nearest_neighbours_Å": {"Cu–F": 1.93, "Pd–F": 2.13, "Rb–F": 2.91}, "neighbours": {"Rb": "12 F (4 at 2.91 and 8 at 3.01 Å) [RbF₁₂ cuboctahedron]", "Cu": "6 F (4 at 1.93 and 2 at 2.25 Å) [CuF₆ octahedron, uneven bonds]", "Pd": "6 F (2 at 2.13 and 4 at 2.18 Å) [PdF₆ octahedron]", "F1": "1 Pd at 2.13 Å, 1 Cu at 2.25 Å (Pd–F–Cu 180°) and 4 Rb at 2.91 Å", "F2": "1 Cu at 1.93 Å, 1 Pd at 2.18 Å (Cu–F–Pd 180°) and 4 Rb at 3.01 Å"}, "shortest_distances_of_other_pairs_Å": {"Rb–Cu": 3.64, "Rb–Pd": 3.64}, "lowest_mixture_of_other_formulas": [{"formula": "RbCuF3", "space_group": "I4/mcm", "share_of_atoms": 0.5, "formation_energy_eV_per_atom": -2.38, "structure_is_from": "the Materials Project"}, {"formula": "RbPdF3", "space_group": "Pm-3m", "share_of_atoms": 0.5, "formation_energy_eV_per_atom": -2.143, "structure_is_from": "the Materials Project"}], "energy_above_that_mixture_meV_per_atom": 9}, "notes_on_the_results": {"notes": ["The crystal's relaxation began in space group Fm-3m with 10 atoms in the primitive cell, and didn't keep that symmetry.", "Through its 6 F, Cu shares corners with 6 Pd. Through its 6 F, Pd shares corners with 6 Cu. That count leaves out Rb.", "No other structure of this formula was found to lie lower.", "Against the structure on which the magnetic orders were first compared, the lowest one's relaxation strains the crystal by up to 4.9% and shifts atoms by up to 0.12 Å.", "Without a U, the gap in r²SCAN of a compound with moments on an open d shell can be several times too narrow."]}, "run_times": {"relaxation_and_ground_state": ["The learned potential PET-MAD, first guess at the structure, which DFT may not use (10 atoms): 11 s on 4 vCPUs (AMD EPYC).", "r²SCAN single point (10 atoms, 4×4×4 k-mesh, spin-polarised): 22 s on 4 vCPUs (Intel Xeon).", "r²SCAN relaxation, 3 runs (spin-polarised): from 11 s (10 atoms, 7×7×7 k-mesh, 5 steps) to 23 s (20 atoms, 150 k-points, 8 steps) on 16 vCPUs (Intel Xeon), summing to 53 s.", "r²SCAN single point, 10 runs: from 6 s (10 atoms, 5×5×5 k-mesh, light settings) to 39 s (40 atoms, 32 k-points, spin-polarised, light settings) on 4 vCPUs (Intel Xeon), summing to 3.4 min.", "r²SCAN single point, 2 runs (20 atoms, 150 k-points, spin-polarised): 13 to 19 s each on 16 vCPUs (Intel Xeon).", "r²SCAN single point with band energies, 2 runs (20 atoms, 150 k-points, spin-polarised): 29 s (bands at 60 k-points) and 47 s (bands at 65 k-points) on 16 vCPUs (Intel Xeon).", "Together these used 59 vCPU-minutes."]}}